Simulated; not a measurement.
{"step": "SiH2OC(CH3)(CHC(CH3)(O))* → SiHOC(CH3)(CHC(CH3)(O))* + H*", "face": "PtSi(011)", "about": "Part of a network of reactions for the thermal atomic layer deposition of PtSi on itself. The slab was cut from the crystal at rev-vdW-DF2's lattice (a = 5.657, b = 3.626, c = 5.967 Å), and is 8.2 Å thick, with its lowest 50% of atoms held and Si outermost. In rev-vdW-DF2 it had the lowest surface energy of 37 endings of 9 low-index faces that aren't polar, each in its smallest cell, at chemical potentials midway between those of the film's equilibria with its two neighbouring solids. In rev-vdW-DF2's tests of this slab with Cl, CO and an adatom, a finer k-mesh than the energies' moved an energy of adsorption by up to 0.02 eV (1.4%), and more held layers by 0.11 eV (9.7%), where the percentages are of those energies' mean size.", "method": "Plane-wave PAW DFT in our DFT code. rev-vdW-DF2 made the structures and vibrations, from starts that learned potentials proposed, and r²SCAN+rVV10, optB88-vdW and RPBE are single points on those structures. optB88-vdW is close kin to rev-vdW-DF2, so their agreement shows little, and RPBE has no dispersion, so it binds large fragments too weakly. A star marks what is adsorbed. Each fragment is alone in its cell on a clean face, where a film that grows is crowded and rough. Energies are electronic, with no zero-point energy unless they say so. The slab is Pt48Si48, with its lowest 48 atoms held, in a cell of 1.58 nm² by 25 Å, with a dipole correction. Its k-mesh is 2×2 shifted for structures and 2×2 shifted for energies, which are extrapolated from a Gaussian smearing of 0.2 eV. Each energy had a search for lower electronic states. rev-vdW-DF2's also tested for a magnet, and the other methods have spin only where it found one. Wavenumbers are with the slab held still, so by the reduced mass the stretch of a bond to one of its atoms is too low, by up to about half where that atom is much the lighter. Reactants and products are each at their lowest found, and apart, from runs that aren't among those timed here. Atoms count as bonded within 1.22 times the sum of their covalent radii plus 0.1 Å, and hollows of different stacking aren't told apart.", "search": "The learned potential PET-MAD began 18 scans and 40 guesses with the bonds half made, and refined the lowest, which it also tried at 24 other places. Another learned potential climbed from 32 copies of the lowest tops. DFT tried 2 of the lowest paths, and a lower one may exist. Moves between sites and conformers are taken to be faster than the step. One calculator jumped between all these structures, which is the likely cause of any warning on its trajectory's energy.", "known_errors": ["Against 15 barriers of small molecules on Ru, Rh, Ir and NiAl, derived from measurements (three are those of functionals that match molecular beams, one of them RPBE), the mean absolute error was 0.41 eV (46% of the mean size) in rev-vdW-DF2, 0.50 (55%) in r²SCAN+rVV10, 0.35 (39%) in optB88-vdW and 0.16 (18%) in RPBE. On average rev-vdW-DF2 put the 7 from the gas 0.56 eV (77%) too low, the 5 splittings on the surface 0.29 eV (31%) too low and the 3 recombinations 0.28 eV (22%) too high. In rev-vdW-DF2, 29 differences between them of over 0.2 eV (0.87 on average) were 58% off, and 86% had the right sign. So rev-vdW-DF2 missed our pass mark (0.2 eV and 25%, with differences under 50% off and 85% right in sign). RPBE met it. Trends between faces are barely tested. No measured case had a halogen, a precursor or a large ligand, or was on Mo or a silicide.", "A random 162 steps were searched again on PET-MAD alone, about three times as hard and from another seed. In rev-vdW-DF2 its top was over 0.1 eV lower (about 14% of a typical barrier) in 24, and that much higher in 11. Only 10 of the lower ones were converged saddles that lead to the products, and those were at most 0.5 eV lower.", "As a test of the program alone, VASP made r²SCAN+rVV10 single points on the same structures for 1099 steps of smaller fragments without spin. Its barriers differed from our DFT code's by a mean 0.004 eV (0.6% of their mean size), and by at most 0.03."], "outcome": "In DFT a rough band between a minimum of the reactants and one of the products showed no saddle above both, so the top is the highest minimum on it.", "reaction_energy_eV": {"rev-vdW-DF2": -0.55, "r²SCAN+rVV10": -0.78, "optB88-vdW": -0.48, "RPBE": -0.6, "range": "0.30 eV, 50% of their mean size (0.30 eV without RPBE)", "signs": "agree"}, "rates": {"about": "By transition-state theory, at kT/h over the highest in free energy of the top and the two sides, with no tunnelling, diffusion or count of equivalent paths. Where two fragments meet, a constant is per site, and is to be multiplied by both coverages. The adsorbate's atoms vibrate harmonically on a rigid slab, with imaginary modes and those under 50 cm⁻¹ raised to that, which understates the entropy of what is loosely bound.", "°C": [200, 300, 400], "forward": {"rev-vdW-DF2_zero_point_change_to_the_top_eV": -0.05, "rev-vdW-DF2_prefactor_over_the_top_at_300_°C_per_s": "1.4e+13", "log10_rate_constant_per_s": {"rev-vdW-DF2": [13.0, 13.1, 13.1], "r²SCAN+rVV10": [13.0, 13.1, 13.1], "optB88-vdW": [12.9, 13.0, 13.1], "RPBE": [13.0, 13.1, 13.1], "range": [0.1, 0.1, 0.0], "range_without_RPBE": [0.1, 0.1, 0.0]}}, "backward": {"rev-vdW-DF2_zero_point_change_to_the_top_eV": -0.04, "rev-vdW-DF2_prefactor_over_the_top_at_300_°C_per_s": "3.1e+13", "log10_rate_constant_per_s": {"rev-vdW-DF2": [7.4, 8.6, 9.3], "r²SCAN+rVV10": [5.0, 6.5, 7.6], "optB88-vdW": [8.0, 9.1, 9.8], "RPBE": [6.8, 8.0, 8.9], "range": [3.0, 2.6, 2.2], "range_without_RPBE": [3.0, 2.6, 2.2]}}}, "in_rev-vdW-DF2": {"apart": {"SiH2OC(CH3)(CHC(CH3)(O))*": "O to 1 Si; C to 1 Si; Si to 1 Pt", "SiHOC(CH3)(CHC(CH3)(O))*": "O to 1 Si; C to 1 Si; Si to 1 Pt and 1 Si", "H*": "H to 1 Si"}, "along_the_path": {"before": {"eV_against_the_top_on_the_structures_mesh": 0.0, "parting_Si15–H16_Å": 1.93, "bonded": "O to 1 Si; C to 1 Si; Si to 1 Pt and 1 Si; H to 1 Si"}, "top": {"eV_against_the_top_on_the_structures_mesh": 0.0, "parting_Si15–H16_Å": 1.93, "bonded": "O to 1 Si; C to 1 Si; Si to 1 Pt and 1 Si; H to 1 Si"}, "after": {"eV_against_the_top_on_the_structures_mesh": -0.48, "parting_Si15–H16_Å": 3.88, "bonded": "O to 1 Si; C to 1 Si; Si to 2 Pt; H to 1 Si"}}, "at_the_top": {"bonds_to_the_slab_Å": {"O6–Si(s)": [1.68], "C9–Si(s)": [1.97], "Si15–Pt(s)": [2.33], "Si15–Si(s)": [2.72], "H16–Si(s)": [1.61]}, "own_bonds_Å": {"C1–C5": 1.49, "C5–O6": 1.4, "C5–C7": 1.35, "C7–C9": 1.5, "C9–C10": 1.53, "C9–O14": 1.46, "O14–Si15": 1.65, "Si15–H17": 1.49}, "bader_charge_e": -1.29, "bader_charges_e": {"C1": 0.04, "C5": 0.46, "O6": -1.35, "C7": -0.03, "C9": -0.13, "C10": 0.02, "O14": -1.31, "Si15": 2.11}, "work_function_eV": {"clean": 5.07, "with_it": 4.67}, "d_band_centre_of_the_bonded_atoms_when_clean_eV": -3.52, "largest_move_of_a_slab_atom_Å": 0.18, "wavenumbers_cm-1": "53 82 108 137 139 184 200 230 253 261 301 315 335 367 399 439 494 511 586 640 672 695 719 770 798 865 907 955 1001 1019 1025 1069 1136 1155 1275 1348 1359 1408 1420 1422 1428 1583 1623 2150 2898 2931 2972 3002 3023 3037 3076", "structure_Å": "C1 0.00 0.00 2.80; H2 0.52 -0.77 3.38; H3 -0.18 0.88 3.44; H4 0.66 0.33 1.97; C5 -1.29 -0.51 2.25; O6 -2.03 0.49 1.60; C7 -1.71 -1.78 2.37; H8 -1.03 -2.46 2.90; C9 -2.98 -2.43 1.90; C10 -4.24 -1.72 2.39; H11 -4.25 -1.75 3.50; H12 -4.24 -0.67 2.07; H13 -5.15 -2.21 2.01; O14 -3.01 -3.79 2.43; Si15 -3.34 -5.12 1.52; H16 -5.27 -5.08 1.49; H17 -3.28 -6.28 2.45; Si(s) -1.83 0.72 -0.06; Si(s) -3.02 -2.50 -0.07; Pt(s) -3.16 -4.87 -0.80; Si(s) -5.53 -5.10 -0.10"}}, "notes": ["Another path has a saddle in rev-vdW-DF2, at +0.23 eV from this top.", "In r²SCAN+rVV10, RPBE the top lies below the reactants or the products, so the barrier is only the rise to the higher of those."], "run_times": ["a search for a fragment's poses with the learned potential PET-MAD (113 atoms): 920 s on 16 vCPUs (AMD EPYC).", "a search for a step's saddles with the learned potential PET-MAD (113 atoms): 1,152 s on 16 vCPUs (Intel Xeon).", "rev-vdW-DF2 search for a saddle and its ends in our DFT code, with the learned potential PET-MAD choosing the steps (113 atoms): 1,488 s on 16 vCPUs (AMD EPYC).", "rev-vdW-DF2 relaxation of a slab in our DFT code (96 atoms): 43 s on 16 vCPUs (AMD EPYC).", "rev-vdW-DF2 single point on a slab in our DFT code, with a search for lower electronic states, 3 runs (96 to 113 atoms): 25 to 340 s each on 16 vCPUs (AMD EPYC).", "r²SCAN+rVV10 single point on a slab in our DFT code, with a search for lower electronic states, 2 runs (96 to 113 atoms): 137 to 254 s each on 16 vCPUs (AMD EPYC, Intel Xeon).", "optB88-vdW single point on a slab in our DFT code, with a search for lower electronic states, 2 runs (96 to 113 atoms): 42 to 47 s each on 16 vCPUs (AMD EPYC).", "RPBE single point on a slab in our DFT code, with a search for lower electronic states, 2 runs (96 to 113 atoms): 25 to 54 s each on 16 vCPUs (AMD EPYC, Intel Xeon).", "searches for saddles and their ends with a learned potential, and not DFT (113 atoms): 9 s on one shared H100.", "rev-vdW-DF2 force constants of an adsorbate by finite differences in our DFT code, 3 runs (113 atoms): 796 to 1,459 s each on 16 vCPUs (AMD EPYC, Intel Xeon)."]}